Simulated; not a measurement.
{"molecule": "Co(OH)2", "what": "How dihydroxocobalt ionises, takes up an electron and breaks into ions, in the gas", "formula": "H2CoO2", "ligands": {"OH": "hydroxo"}, "about": "Each species is calculated as one molecule in vacuum, in its lowest form found. Molecules are chosen to fill series, and some have never been made.", "series": ["The ions of M(OH)2, in the gas", "The ions of Co(OH)X, in the gas", "The ions of CoX2, in the gas", "The ions of Co(EtCp)₂₋ₙ(OH)ₙ, in the gas", "The ions of CoF₂₋ₙ(OH)ₙ, in the gas", "The ions of CoCl₂₋ₙ(OH)ₙ, in the gas", "Ions by the loss of OH from M(OH)2, in the gas", "Ions by the loss of OH from Co(OH)X, in the gas", "Ions by the loss of X from Co(OH)X, in the gas", "Ions by the loss of X from CoX2, in the gas"], "method": {"program": "PySCF 2.15.1, with density fitting. Our own code converges most of its orbitals, by direct minimisation, moves the atoms, and does some of its sums in a faster order.", "structures": "Relaxed in ωB97X-D3(BJ) and def2-TZVP (def2-SVP on C and H past 12 atoms), with core potentials beyond Kr, and with diffuse s and p functions for an anion. Differences of its forces gave the harmonic vibrations. Hirshfeld's charges and spins rest on spherical, spin-restricted Hartree–Fock atoms in their ground configurations, with fractional fillings.", "search": "A neutral's shapes, conformers and spins were searched with the learned potential OrbMol-v2, and then with DFT. Each ion was relaxed in its likely spins, first in def2-SVP, from the neutral's structure, from forms that the potential proposed and, with up to 8 atoms, from stretched and bent ones. It's the lowest form that any start reached, even if its bonds changed. Other isomers weren't searched for, and may lie lower.", "energies": "Differences of single points on those structures, with all electrons and scalar relativity (X2C), in x2c-TZVPPall with diffuse s, p and d functions (on H, x2c-TZVPall with a diffuse s). Each electronic state is the lowest found in ωB97X-D3(BJ), and the other methods start from it. Open shells are unrestricted, and so is a singlet where that was found to lower it. The main method is ωB97M-V, whose VV10 term is added after convergence, and B2GP-PLYP is a double hybrid. Each species has the spin that is lowest in ωB97M-V, unless all three other functionals put another lower. PBE0, and r²SCAN more so, tend to spread a hole or an extra electron too widely, which makes such ions too stable. An anion counts only if it holds its electron, in ωB97M-V and at its own structure, since the energy of one that doesn't depends on the basis.", "CCSD(T)": "On BHandHLYP's determinant of the same state, in x2c-QZVPPall with diffuse s to f functions (on H, x2c-TZVPPall with diffuse s and p). The empty orbitals are cut to the natural ones with fillings over about 10⁻⁴, and MP2 adds the rest. The valence is correlated, with the outer core of groups 1 to 12 and the filled d shell of groups 13 and 14. It isn't extrapolated to a complete basis.", "shared_terms": "Every method's value includes the same spin–orbit shift, from two-component X2C with Boettger's screening, in a split-valence basis, with 30% exact and 70% non-collinear Slater exchange, whose spin part is scaled where a transition metal's spin would otherwise change. In tests that scaling itself lowered a state by up to 0.14 eV (2% of an ionisation energy), and which states had it isn't recorded. The shift can also miss much of a degenerate level's lowering, which matters most in small radicals of heavy metals. Adiabatic values and thresholds are for 0 K, with the same unscaled zero-point energies. Vertical ones have none. An affinity is positive where the anion lies below the neutral.", "neutrals_whose_search_was_refined_in_PBE0-D3(BJ)_in_dft": ["OH"]}, "checks_against_measurements": ["On 24 measured vertical ionisation energies of transition metals' compounds (d⁰ and d¹⁰ halides and oxides, metallocenes and two carbonyls), ωB97M-V is off by a mean of 0.22 eV (2.3%), which passes the limit of 5% that was set beforehand, as do its trends. It had no case like this one, so this counts as unchecked.", "On 23 measured adiabatic ionisation energies of transition metals' compounds (small oxides, carbonyls, Cp compounds and three monofluorides), ωB97M-V is off by a mean of 0.22 eV (2.9%), which passes the limit of 5% that was set beforehand, as do its trends. It had no case like this one, so this counts as unchecked.", "On 36 measured adiabatic electron affinities of transition metals' compounds (mostly oxides and carbonyls, with only two halides), ωB97M-V is off by a mean of 0.20 eV (9.8%), which passes the limit of 12% that was set beforehand, as do its trends. It had no case like this one, so this counts as unchecked.", "On 14 measured vertical detachment energies (two thirds of them of metal halides' closed-shell anions), ωB97M-V is off by a mean of 0.13 eV (2.7%), but that is too few to judge. It gave no value for 1 more. Its mean signed error is -2.0%, and its largest is 0.22 eV. Its differences between related molecules are 17% off, and 5 of the 5 that are clearly not zero have the right sign. The other methods' mean errors are PBE0-D3(BJ) 11.1% on 14, r²SCAN-D4 15.0% on 14, B2GP-PLYP-D3(BJ) 5.4% on 14, CCSD(T) 1.2% on 14.", "On 16 measured thresholds of dissociative ionisation (of halomethanes, three hydrides and three carbonyls), ωB97M-V is off by a mean of 0.25 eV (2.1%), which passes the limit of 3% that was set beforehand, as do its trends. It had no case like this one, so this counts as unchecked.", "Vertical affinities and the other thresholds have no check of their own."], "check_of_the_search": "120 of these molecules, of up to 25 atoms, were drawn at random and calculated again from other starts, with twice the search. Of 63 main-group ones, 59 kept their ionisation energies and adiabatic affinity within 0.05 eV (about 0.5% of an ionisation energy), and in 1 a value changed by over 0.2 eV or only one search found the ion. Of 57 with a transition metal, 54 kept their ionisation energies and adiabatic affinity within 0.05 eV (about 0.5% of an ionisation energy), and in none a value changed by over 0.2 eV or only one search found the ion.", "check_in_a_second_code": "Psi4 1.11 repeated ωB97M-V's single points for 56 small molecules drawn at random, from its own first guess and with no search for the electronic state. Of 99 adiabatic ionisation energies and affinities, 88 agree within 0.02 eV (about 0.2% of an ionisation energy, or 1% of an affinity), and 9 differ by over 0.1 eV. In 8 of those Psi4's total energies are the higher, as they would be if it stopped in a higher state. The median difference is 0.3 meV. ", "doubts": ["Some of these results are doubtful; see the notes after them."], "ionisation": {"vertical_ionisation_energy": {"eV": {"ωB97M-V": 9.87, "PBE0-D3(BJ)": 9.52, "r²SCAN-D4": 9.2, "B2GP-PLYP-D3(BJ)": 9.76, "CCSD(T)": 9.82}, "agreement": "They agree on its sign, and span 0.67 eV (7% of ωB97M-V's).", "of_which_eV": {"spin–orbit": 0.0}}, "adiabatic_ionisation_energy": {"eV": {"ωB97M-V": 9.49, "PBE0-D3(BJ)": 9.17, "r²SCAN-D4": 8.87, "B2GP-PLYP-D3(BJ)": 9.43, "CCSD(T)": 9.39}, "agreement": "They agree on its sign, and span 0.62 eV (7% of ωB97M-V's).", "of_which_eV": {"zero-point": -0.02, "spin–orbit": 0.0}}, "the_ion's_relaxation_from_the_neutral's_structure_in_ωB97M-V_eV": -0.35, "the_orbital_that_is_emptied_in_ωB97M-V": {"percent_on": {"Co 3d": 73, "Co 4s": 22}, "rms_radius_Å": 1.0, "without_that_electron_it_is_a": "quintet"}}, "attachment": {"vertical_electron_affinity": {"eV": {"ωB97M-V": 1.03, "PBE0-D3(BJ)": 1.02, "r²SCAN-D4": 1.15, "B2GP-PLYP-D3(BJ)": 0.8, "CCSD(T)": 1.11}, "agreement": "They agree on its sign, and span 0.35 eV (34% of ωB97M-V's).", "of_which_eV": {"spin–orbit": 0.0}}, "adiabatic_electron_affinity": {"eV": {"ωB97M-V": 1.29, "PBE0-D3(BJ)": 1.25, "r²SCAN-D4": 1.37, "B2GP-PLYP-D3(BJ)": 1.06, "CCSD(T)": 1.31}, "agreement": "They agree on its sign, and span 0.31 eV (24% of ωB97M-V's).", "of_which_eV": {"zero-point": 0.02, "spin–orbit": 0.0}}, "anion's_vertical_detachment_energy": {"eV": {"ωB97M-V": 1.51, "PBE0-D3(BJ)": 1.47, "r²SCAN-D4": 1.59, "B2GP-PLYP-D3(BJ)": 1.29, "CCSD(T)": 1.59}, "agreement": "They agree on its sign, and span 0.30 eV (20% of ωB97M-V's).", "of_which_eV": {"spin–orbit": 0.0}}, "the_ion's_relaxation_from_the_neutral's_structure_in_ωB97M-V_eV": -0.23, "the_extra_electron's_orbital_in_the_relaxed_anion_in_ωB97M-V": {"percent_on": {"Co 3d": 93}, "rms_radius_Å": 0.9, "without_that_electron_it_is_a": "quartet"}}, "breaking": {"a_threshold_is": "The least energy that an electron has to bring, for two parts at rest in their lowest forms. An ion can appear later than that, since no barrier or rate of breaking is calculated, and attachment happens only at the molecule's resonances, which aren't calculated either. A negative threshold means that the step gives out energy. To break a bond into neutrals or an ion pair, an electron usually has to excite the molecule first, which can take several eV more than the energy given. Only the breaks that are listed were calculated, and another, such as one within a ligand or the loss of H2 or HX, may need less.", "breaks": [{"parts": [{"species": "Co(OH)", "name": "hydroxocobalt", "spins": {"Co(OH)": "triplet", "Co(OH)⁺": "quartet", "Co(OH)⁻": "quartet"}, "in_ωB97M-V_eV": {"adiabatic ionisation energy": 8.04, "adiabatic electron affinity": 1.09}}, {"species": "OH", "name": "hydroxyl radical", "spins": {"OH": "doublet", "OH⁺": "triplet", "OH⁻": "singlet"}, "in_ωB97M-V_eV": {"adiabatic ionisation energy": 12.98, "adiabatic electron affinity": 1.7}}], "thresholds": [{"bond dissociation energy at 0 K": "Co(OH)2 → Co(OH) + OH", "eV": {"ωB97M-V": 4.25, "PBE0-D3(BJ)": 4.23, "r²SCAN-D4": 4.3, "B2GP-PLYP-D3(BJ)": 4.5, "CCSD(T)": 4.51}, "agreement": "They agree on its sign, and span 0.28 eV (7% of ωB97M-V's).", "of_which_eV": {"zero-point": -0.13, "spin–orbit": -0.08}}, {"dissociative ionisation": "e⁻ + Co(OH)2 → Co(OH)⁺ + OH + 2 e⁻", "eV": {"ωB97M-V": 12.29, "PBE0-D3(BJ)": 12.17, "r²SCAN-D4": 12.36, "B2GP-PLYP-D3(BJ)": 12.32, "CCSD(T)": 12.45}, "agreement": "They agree on its sign, and span 0.28 eV (2% of ωB97M-V's).", "of_which_eV": {"zero-point": -0.13, "spin–orbit": 0.0}, "dissociation_energy_of_Co(OH)2⁺_into_these_in_ωB97M-V_eV": 2.8}, {"dissociative ionisation": "e⁻ + Co(OH)2 → Co(OH) + OH⁺ + 2 e⁻", "eV": {"ωB97M-V": 17.23, "PBE0-D3(BJ)": 17.19, "r²SCAN-D4": 17.29, "B2GP-PLYP-D3(BJ)": 17.43, "CCSD(T)": 17.43}, "agreement": "They agree on its sign, and span 0.24 eV (1% of ωB97M-V's).", "of_which_eV": {"zero-point": -0.17, "spin–orbit": -0.08}, "dissociation_energy_of_Co(OH)2⁺_into_these_in_ωB97M-V_eV": 7.73}, {"dissociative attachment": "e⁻ + Co(OH)2 → Co(OH)⁻ + OH", "eV": {"ωB97M-V": 3.17, "PBE0-D3(BJ)": 3.07, "r²SCAN-D4": 3.1, "B2GP-PLYP-D3(BJ)": 3.24, "CCSD(T)": 3.24}, "agreement": "They agree on its sign, and span 0.17 eV (5% of ωB97M-V's).", "of_which_eV": {"zero-point": -0.14, "spin–orbit": 0.0}, "dissociation_energy_of_Co(OH)2⁻_into_these_in_ωB97M-V_eV": 4.45}, {"dissociative attachment": "e⁻ + Co(OH)2 → Co(OH) + OH⁻", "eV": {"ωB97M-V": 2.55, "PBE0-D3(BJ)": 2.65, "r²SCAN-D4": 2.69, "B2GP-PLYP-D3(BJ)": 2.77, "CCSD(T)": 2.73}, "agreement": "They agree on its sign, and span 0.22 eV (9% of ωB97M-V's).", "of_which_eV": {"zero-point": -0.12, "spin–orbit": -0.08}, "dissociation_energy_of_Co(OH)2⁻_into_these_in_ωB97M-V_eV": 3.83}, {"ion pair": "e⁻ + Co(OH)2 → Co(OH)⁺ + OH⁻ + e⁻", "eV": {"ωB97M-V": 10.59, "PBE0-D3(BJ)": 10.59, "r²SCAN-D4": 10.75, "B2GP-PLYP-D3(BJ)": 10.58, "CCSD(T)": 10.67}, "agreement": "They agree on its sign, and span 0.17 eV (2% of ωB97M-V's).", "of_which_eV": {"zero-point": -0.12, "spin–orbit": 0.0}}]}], "notes": ["In ωB97M-V the lowest dissociative ionisation here is e⁻ + Co(OH)2 → Co(OH)⁺ + OH + 2 e⁻, at 12.29 eV. It's the lowest in the other methods too.", "In ωB97M-V the lowest dissociative attachment here is e⁻ + Co(OH)2 → Co(OH) + OH⁻, at 2.55 eV. It's the lowest in the other methods too."]}, "structures": [{"species": "Co(OH)2", "spin": "quartet", "⟨S²⟩_in_ωB97M-V": 3.77, "spins_relaxed": ["doublet", "quartet"], "starts_relaxed": {"by the learned potential": 38, "by DFT": 11}, "in_ωB97X-D3(BJ)": {"parts": [{"part": "Co", "count": 1, "Hirshfeld_charge_e": 0.51, "Hirshfeld_spin": 2.68}, {"part": "OH", "count": 2, "distances_Å": {"Co–O": 1.756}, "Hirshfeld_charge_e": -0.26, "Hirshfeld_spin": 0.16}], "angles_degrees": {"O–Co–O": [180]}, "zero_point_energy_eV": 0.682, "harmonic_wavenumbers_cm⁻¹": "120 152 334 473 543 658 799 3964 3966", "atoms_Å": "Co 0.000 0.000 0.000; O 0.096 0.187 -1.744; H 0.840 0.184 -2.343; O -0.095 -0.185 1.744; H -0.838 -0.176 2.344"}}, {"species": "Co(OH)2⁺", "spin": "quintet", "⟨S²⟩_in_ωB97M-V": 6.02, "spins_relaxed": ["singlet", "triplet", "quintet", "septet"], "starts_relaxed": {"by the learned potential": 64, "by DFT": 11}, "in_ωB97X-D3(BJ)": {"parts": [{"part": "Co", "count": 1, "Hirshfeld_charge_e": 0.96, "Hirshfeld_spin": 3.05}, {"part": "OH", "count": 2, "distances_Å": {"Co–O": 1.68}, "Hirshfeld_charge_e": 0.02, "Hirshfeld_spin": 0.47}], "angles_degrees": {"O–Co–O": [179]}, "zero_point_energy_eV": 0.659, "harmonic_wavenumbers_cm⁻¹": "102 114 268 327 409 768 939 3842 3862", "atoms_Å": "Co 0.000 0.000 0.000; O 0.467 0.124 -1.609; H 1.079 0.216 -2.349; O -0.498 -0.124 1.599; H -0.392 -0.158 2.558"}}, {"species": "Co(OH)2⁻", "spin": "triplet", "⟨S²⟩_in_ωB97M-V": 2.07, "spins_relaxed": ["singlet", "triplet", "quintet"], "starts_relaxed": {"by the learned potential": 44, "by DFT": 11}, "in_ωB97X-D3(BJ)": {"parts": [{"part": "Co", "count": 1, "Hirshfeld_charge_e": -0.15, "Hirshfeld_spin": 1.92}, {"part": "OH", "count": 2, "distances_Å": {"Co–O": 1.845}, "Hirshfeld_charge_e": -0.43, "Hirshfeld_spin": 0.04}], "angles_degrees": {"O–Co–O": [180]}, "zero_point_energy_eV": 0.658, "harmonic_wavenumbers_cm⁻¹": "152 163 212 504 605 623 650 3852 3854", "atoms_Å": "Co 0.000 0.000 0.000; O 0.010 -0.006 -1.845; H -0.231 -0.876 -2.176; O -0.011 0.010 1.845; H 0.177 0.895 2.174"}}], "notes_on_the_results": {"doubts": ["In the reference determinant of CCSD(T), Co(OH)2⁻ is a mixture of spins (⟨S²⟩ is 2.36, against 2.00 for a pure triplet), which makes CCSD(T) and B2GP-PLYP-D3(BJ) less sure.", "In ωB97M-V, Co(OH) is a mixture of spins (⟨S²⟩ is 2.29, against 2.00 for a pure triplet), and no energy is corrected for that.", "In the reference determinant of CCSD(T), Co(OH)2⁻ at the neutral's structure is a mixture of spins (⟨S²⟩ is 2.38, against 2.00 for a pure triplet), which makes CCSD(T) and B2GP-PLYP-D3(BJ) less sure.", "In B2GP-PLYP-D3(BJ), Co(OH)2 at the anion's structure slid away from the electronic state that it started in."]}, "run_times": ["search over shapes, conformers and spins, with the learned potential OrbMol-v2, 2 runs (3 to 5 atoms): 12 to 14 s each on 4 vCPUs (AMD EPYC).", "ωB97X-D3(BJ) relaxations of a neutral species, with its vibrations, and its single points in four functionals and with spin–orbit coupling, and its ions at that structure, its Hartree–Fock orbitals and its dipole in small fields, in PySCF, 3 runs (2 to 5 atoms): 21 to 890 s each on 4 vCPUs (AMD EPYC).", "CCSD(T) in a quadruple-zeta basis, in PySCF, 9 runs (3 to 5 atoms): 65 to 580 s each on 8 vCPUs (AMD EPYC, Intel Xeon).", "search over the ions' shapes, conformers and spins, with the learned potential OrbMol-v2, 2 runs (3 to 5 atoms): 22 to 61 s each on 4 vCPUs (AMD EPYC).", "ωB97X-D3(BJ) relaxations of a cation, with its vibrations, and its single points in four functionals and with spin–orbit coupling, in PySCF, 3 runs (2 to 5 atoms): 16 to 695 s each on 4 vCPUs (AMD EPYC).", "ωB97X-D3(BJ) relaxations of an anion, with its vibrations, and its single points in four functionals and with spin–orbit coupling, in PySCF, 3 runs (2 to 5 atoms): 16 to 853 s each on 4 vCPUs (AMD EPYC).", "CCSD(T) in a quadruple-zeta basis, in PySCF, 3 runs (2 atoms): 8 s each on 4 vCPUs (AMD EPYC)."]}